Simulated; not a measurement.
{"formula": "FeNiRh", "space_group": "Imm2", "property": "relaxed structure and formation energy", "method": {"name": "r²SCAN", "program": "dft", "known_error": "On magnetic metals in our tests, it missed measured formation enthalpies by 0.08 eV per atom and volumes by 2% on average. Its competing phases and elements may have used any of our builds. Put on one zero, their energies agreed within 0.13 meV per atom in nine of ten, but about one magnetic run in fifty ended in another state."}, "notes": ["A learned potential took the relaxation's first steps, and DFT finished it. No distortion of lower symmetry was looked for, except any that an order of spins or orbitals brings, so the crystal may be unstable against one.", "The hull is built from a list of measured and predicted phases of these elements, in the same method. Most of those were relaxed by a learned potential and then loosely by DFT, which in a few left the potential's cell as it was.", "In our tests the cohesive energies of 22 transition metals missed by 0.4 eV per atom on average, and a compound carries its elements' errors in proportion.", "The states at the Fermi level are averaged over about 0.1 eV.", "The formation energy is relative to ferromagnetic bcc Fe, ferromagnetic fcc Ni and fcc Rh.", "Our list of phases has no other structure of this formula, so none was compared.", "r²SCAN puts the magnetic metals Cr, Fe and Co too low in energy beside many of their compounds, so one that has been made can seem unstable, most of all where that element is among its competing phases. In our tests, the formation energies of CoSb, Co₂P, Zr₂Co, HfCo₂, FeGe, FeSi and Cr₃Si lay about 0.1 to 0.2 eV per atom above measured ones, but those of Pt's alloys with Cr or Fe (CrPt₃, FePt, FePt₃ and Fe₃Pt) lay about as far below.", "The calculation leaves out spin–orbit coupling, which is strong on Rh, and can change or remove the moments, and with them the order and any gap.", "r²SCAN can give a metal moments that are too large, or that the real one lacks, and can choose the wrong order."], "caution": "Some of these results are doubtful; see the notes after them.", "values": {"formation_energy_eV_per_atom": -0.072, "energy_above_hull_meV_per_atom": 97, "cohesive_energy_eV_per_atom": 4.99, "band_gap_eV": 0.0, "states_at_fermi_level_per_eV_per_atom": 0.71, "unenhanced_sommerfeld_coefficient_mJ_per_K2_per_mol_of_atoms": 1.68, "density_g_per_cm3": 9.64, "volume_Å3_per_atom": 12.48, "magnetic_order": "ferromagnetic", "kind_of_order_is_decided_in_this_method": true, "net_moment_μB_per_formula_unit": 4.94, "dimensions_of_bonding": 3, "is_polar": true, "nearest_neighbours_Å": {"Fe–Ni": 2.44, "Fe–Rh": 2.53}, "neighbours": {"Fe": "4 Ni at 2.44 Å, 5 Rh (4 at 2.53 and 1 at 2.92 Å) and 2 Fe at 2.85 Å", "Ni": "4 Fe at 2.44 Å, 5 Rh (4 at 2.63 and 1 at 2.76 Å) and 2 Ni at 2.85 Å", "Rh": "5 Fe (4 at 2.53 and 1 at 2.92 Å), 5 Ni (4 at 2.63 and 1 at 2.76 Å) and 4 Rh (2 at 2.85 and 2 at 3.00 Å)"}, "lowest_mixture_of_other_formulas": [{"formula": "FeNi2Rh", "space_group": "P4/mmm", "share_of_atoms": 0.667, "formation_energy_eV_per_atom": -0.135, "structure_is_from": "Alexandria"}, {"formula": "FeRh", "space_group": "Pm-3m", "share_of_atoms": 0.333, "formation_energy_eV_per_atom": -0.235, "structure_is_from": "the Materials Project"}], "energy_above_that_mixture_meV_per_atom": 97}, "structure": {"cell": {"a": 2.854, "b": 2.999, "c": 8.75}, "sites": [["Fe", "2a", 0, 0, 0], ["Ni", "2a", 0, 0, 0.3516], ["Rh", "2a", 0, 0, 0.6667]], "relaxed_in": "r²SCAN", "before_relaxation": {"source": "a calculated one from the Alexandria database", "space_group": "Imm2", "cell": {"a": 2.643, "b": 3.582, "c": 7.938}, "sites": [["Fe", "2a", 0, 0, 0], ["Ni", "2a", 0, 0, 0.3397], ["Rh", "2a", 0, 0, 0.6696]]}}, "notes_on_the_results": {"notes": ["The crystal's relaxation moved far from the starting structure."]}, "run_times": {"relaxation_and_ground_state": ["The learned potential PET-OMat, first guess at the structure, which DFT may not use (3 atoms): 11 s on 4 vCPUs (AMD EPYC).", "r²SCAN single point, 19 runs: from 6 s (3 atoms, 768 k-points, light settings) to 44 s (12 atoms, 192 k-points, spin-polarised, light settings) on 4 vCPUs (Intel Xeon), summing to 6.0 min.", "r²SCAN single point, 3 runs (12 atoms, 240 k-points, spin-polarised, light settings): 26 to 48 s each on 16 vCPUs, summing to 1.7 min.", "r²SCAN relaxation, 2 runs (3 atoms, spin-polarised): 50 s (972 k-points, 6 steps) and 99 s (1,125 k-points, 12 steps) on 4 vCPUs (Intel Xeon).", "r²SCAN relaxation, 7 runs (spin-polarised): from 11 s (6 atoms, 576 k-points, 4 steps) to 58 s (3 atoms, 6,480 k-points, 7 steps) on 16 vCPUs, summing to 4.6 min.", "r²SCAN single point with band energies (3 atoms, 6,480 k-points, bands at 959 k-points, spin-polarised): 37 s on 16 vCPUs (Intel Xeon).", "Together these used 2.4 vCPU-hours."]}}